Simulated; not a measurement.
{"formula": "Ti2MnFe3", "space_group": "P6_3/mmc", "property": "magnetocrystalline anisotropy and orbital moments", "method": {"name": "r²SCAN with spin–orbit coupling, in the projected form, by second variation, summed by tetrahedra, without the spins' canting", "program": "dft", "known_error": "On 20 ferromagnetic metals in our tests, given their measured structures and orders, it had the measured easy direction for 16 and the anisotropy constant within a factor of two for 10, but another order can reverse its sign. r²SCAN has no unique form for spins that can tilt. On 60 random magnets with small cells, in the DFT code but with smearing, older PAW data and coarser k-meshes, the spin–orbit part in its multicollinear form, which we trust less, differed from the projected form's by a median of 21%, and had the other sign for 6."}, "notes": ["The anisotropy field is 2K/M, the magnetic hardness is √(K/μ₀M²), and the bound on the energy product is for a coercivity as large as that field.", "The anisotropy is for 0 K, and includes the dipolar energy. We haven't tested the orbital moments against measurements.", "The remaining notes are on the crystal's structure and ground state.", "r²SCAN can give a metal moments that are too large, or that the real one lacks, and can choose the wrong order."], "values": {"anisotropy_constant_MJ_per_m3": 0.78, "anisotropy_energy_meV_per_magnetic_atom": 0.099, "easy_axis": "c", "direction_is_clear_of_the_k_point_error": true, "anisotropy_field_T": 2.0, "magnetic_hardness_parameter": 0.99, "bound_on_the_energy_product_kJ_per_m3": 200, "spin_magnetisation_T": 1.0, "orbital_moments_μB": {"spins along c": {"Ti": -0.013, "Mn": -0.001, "Fe": 0.039}, "spins along a": {"Ti": -0.017, "Mn": 0.003, "Fe": 0.036}}}, "structure": {"cell": {"a": 4.817, "c": 8.075}, "sites": [["Ti", "4f", "1/3", "2/3", 0.0634], ["Mn", "2a", 0, 0, 0], ["Fe", "6h", 0.8308, 0.6616, 0.25]], "relaxed_in": "r²SCAN", "starting_structure": "a calculated one from the Open Quantum Materials Database"}, "ground_state": {"method": "r²SCAN", "program": "dft", "energy_above_hull_meV_per_atom": null, "magnetic_order": "ferrimagnetic"}, "notes_on_the_results": {"notes": ["Spin–orbit coupling is added to the collinear state by second variation. In r²SCAN the spin moments within atomic spheres are Ti −1.13, Mn 2.88, Fe 2.47 μB. The magnetic atoms are taken to be those of Mn and Fe.", "The easy axis is c. Spins at right angles to it, along a, cost 0.099 meV per magnetic atom more, so K = 0.78 MJ/m³, to within about 0.01 from the k-points and how they are summed.", "In meV per magnetic atom, the energy along a less that along c is made of +0.091 from spin–orbit coupling in second variation with smearing, −0.003 from removing the smearing and +0.011 from the dipolar fields between the atoms (without a sample's shape). Half the change in each element's spin–orbit energy is Ti +0.001, Mn −0.024, Fe +0.114. That splits what two elements cause together equally between them, and would add up to the first part if second order were exact.", "Orbital moments are means over a site's atoms, projected on orthogonalised (Löwdin) atomic orbitals, in second variation, and positive where parallel to the atom's spin.", "The dipolar part is summed over the spin density of the run without spin–orbit coupling. It leaves out each atom's field on itself, taking an atom to be all the points that lie nearest to it.", "In its projected form, r²SCAN sees the spin density only along the direction that is being tested, so a tilt of the spins away from that direction has no exchange field. Symmetry lets the spins cant when they lie along some of these directions. The projected form leaves out the energy of that canting, which can exceed the whole anisotropy, and reverse its sign.", "The finest k-mesh has 2,560 points. The directions' energies are summed on it by tetrahedra, which have no smearing but converge more slowly with the k-mesh. The density, the spin and orbital moments and the elements' shares have a Gaussian smearing of 0.1 eV. The PAW data and the cutoff, of 561 eV, are the defaults of the DFT code.", "The remaining notes are on the crystal's structure and ground state.", "The energy above the hull isn't given."]}, "run_times": {"this_property": ["r²SCAN single point (12 atoms, 320 k-points, spin-polarised): 50 s on 4 vCPUs (Intel Xeon).", "NumPy and SciPy, dipolar sum over the spin density: 10 s on 4 vCPUs (Intel Xeon).", "r²SCAN single point with force-theorem magnetic anisotropy, continued from the converged state (12 atoms, 320 k-points, 2,560-point k-mesh for the non-self-consistent bands, spin-polarised): 8.7 min on 4 vCPUs (Intel Xeon).", "Together these used 39 vCPU-minutes."]}}